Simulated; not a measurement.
{"formula": "Ag5Ga4", "space_group": "Immm", "property": "electric field gradients and quadrupole couplings", "method": {"name": "r²SCAN", "program": "dft", "known_error": "In our tests on 74 crystals, 83 quadrupole couplings of various elements lay typically 10% from the measured ones, and within 25% four times in five, though small ones can be far off."}, "notes": ["The gradients are for atoms at rest. Vzz is the tensor's principal value of largest size. A coupling is the size of eQVzz/h, for the isotope's tabulated quadrupole moment Q (Stone, IAEA, INDC(NDS)-0833, 2021). A site's number counts its element's sites in the structure's order."], "caution": "Some of these results are doubtful; see the notes after them.", "structure": {"cell": {"a": 2.918, "b": 8.586, "c": 12.228}, "sites": [["Ag", "2a", 0, 0, 0], ["Ag", "4g", 0, 0.3339, 0], ["Ag", "4i", 0, 0, 0.325], ["Ga", "8l", 0, 0.3288, 0.3343]], "relaxed_in": "r²SCAN", "starting_structure": "a calculated one from the Alexandria database"}, "values": {"sites": {"Ag1": {"Vzz_1e21_V_per_m2": 0.93, "asymmetry": 0.95}, "Ag2": {"Vzz_1e21_V_per_m2": 1.11, "asymmetry": 0.5}, "Ag3": {"Vzz_1e21_V_per_m2": 0.68, "asymmetry": 0.17}, "Ga": {"Vzz_1e21_V_per_m2": -1.72, "asymmetry": 0.37, "Vzz_axis": "at 57° to its shortest bond (to Ag)", "isotope": "69Ga", "quadrupole_coupling_size_MHz": 7.1, "highest_NQR_line_MHz": 3.63}}}, "ground_state": {"method": "r²SCAN", "program": "dft", "energy_above_hull_meV_per_atom": 59, "magnetic_order": "none"}, "notes_on_the_results": {"notes": ["By Löwdin's projections, Ga's p orbital along the axis of Vzz holds 0.86 electrons, and the two across it 0.72 each on average. These counts move charge from anions to cations, so they compare only between sites with like neighbours, and to about 0.03 electron. In our tests an imbalance of under 0.2 electron followed the gradient poorly.", "At Ag1, Ag2 and Ag3, a coarser mesh of k-points may change the gradient by up to a quarter, or by 0.04 × 10²¹ V/m² where it is small.", "Where the asymmetry is near 1, Vzz's sign and axis say little.", "The remaining notes are on the crystal's structure and ground state.", "The crystal's relaxation moved far from the starting structure."]}, "run_times": {"this_property": ["r²SCAN single point with electric field gradients, 2 runs (9 atoms): 15 s (1,296 k-points) and 23 s (3,000 k-points) on 16 vCPUs (AMD EPYC).", "r²SCAN single point (9 atoms, 576 k-points): 39 s on 4 vCPUs (AMD EPYC).", "Together these used 13 vCPU-minutes."]}}